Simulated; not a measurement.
{"formula": "Ba2ZnSe2F2", "space_group": "P-4m2", "property": "spin–orbit splittings at the band edges", "method": {"name": "r²SCAN with spin–orbit coupling", "program": "dft", "known_error": "In our tests on 11 semiconductors with no atom heavier than tellurium, r²SCAN's split-off energies were typically 5% under the measured ones (in Carrier and Wei, arXiv:cond-mat/0403409), while its gaps are usually too narrow, and its spin splittings have had only one test against measurement (Sakano et al., arXiv:1205.3005)."}, "notes": ["The bands, and so the gap, were made self-consistent with spin–orbit coupling, with no atom moved.", "The remaining notes are on the crystal's structure and ground state.", "The gap in r²SCAN is typically 20 to 30% too narrow, by our tests."], "caution": "Some of these results are doubtful; see the notes after them.", "structure": {"cell": {"a": 4.223, "c": 9.198}, "sites": [["Ba", "2g", 0, 0.5, 0.3296], ["Zn", "1a", 0, 0, 0], ["Se", "2g", 0, 0.5, 0.8485], ["F", "1c", 0.5, 0.5, 0.5], ["F", "1d", 0, 0, 0.5]], "relaxed_in": "r²SCAN", "starting_structure": "a calculated one from the Open Quantum Materials Database"}, "values": {"r²SCAN_gap_without_the_coupling_eV": 2.28, "r²SCAN_gap_with_the_coupling_eV": 2.17, "valence_top_at": "Γ", "conduction_bottom_at": "Γ", "valence_spin_splitting_meV": 0, "valence_spin_splitting_coefficient_α_eV_Å": 0.09, "conduction_spin_splitting_meV": 0, "conduction_spin_splitting_coefficient_α_eV_Å": 0.1}, "ground_state": {"method": "r²SCAN", "program": "dft", "energy_above_hull_meV_per_atom": 20, "magnetic_order": "none"}, "notes_on_the_results": {"notes": ["Without the coupling, the valence edge at Γ has three levels within 468 meV. With it, the second pair of levels there lies 165 meV lower than the first, and the third 639 meV lower. The closest fit to one threefold level has a split-off energy of 334 meV. That doesn't count as a value, since levels so far apart may be unrelated, and fit by chance.", "Without the coupling, the conduction edge isn't a threefold level that lies clear of the other bands, so it gets no split-off energy.", "Spins at the valence edge: the band's two branches lie within 1 meV of each other. Near Γ they part by 2αk, with a linear coefficient α of 0.09 eV Å across [0 0 1] and next to nothing along it. The two branches carry next to no spin.", "Spins at the conduction edge: the band's two branches lie within 1 meV of each other. Near Γ they part by 2αk, with a linear coefficient α of 0.10 eV Å across [0 0 1] and next to nothing along it. The spins turn the opposite way to k as k goes round the point, in Dresselhaus's pattern. Their component along any one axis makes up at most 50% of their squared length, with each direction of k weighted by its splitting squared. Rashba's pattern makes up 0% of the spins' squared length, with the same weights."]}, "run_times": {"this_property": ["r²SCAN+SOC single point with band energies (7 atoms, 64 k-points, with a search for the band edges over many further k-points): 25 s on 16 vCPUs (AMD EPYC)."]}}